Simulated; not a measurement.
{"formula": "Rb2CdAsH", "space_group": "P2_1/m", "property": "band gap", "method": {"name": "HSE06, without phonons or spin–orbit coupling, but for the values that name the coupling", "program": "dft", "known_error": "In our tests on 150 semiconductors to which it gave 1 to 4 eV, HSE06 missed the measured gap by 0.3 eV on average, and was up to about 1 eV too narrow in ionic ones."}, "notes": ["HSE06's band edges were sought on its k-mesh, at points where the ground state's bands lie at or near their edges, and where its own levels pointed to a narrower gap. So a place that symmetry doesn't fix is usually taken from those bands, and is only rough.", "Coordinates of k are in the reciprocal axes of the conventional cell."], "values": {"band_gap_eV": 2.08, "gap_type": "indirect", "valence_top_at": "near k = (0.44, 0.39, 0)", "conduction_bottom_at": "near k = (0.33, 0, −0.3)", "least_direct_gap_eV": 2.17, "least_direct_gap_at": "near k = (0.33, 0, −0.3)", "band_gap_with_spin_orbit_eV": 2.08}, "structure": {"cell": {"a": 7.371, "b": 4.47, "c": 9.583, "beta": 108.73}, "sites": [["Rb", "2e", 0.1702, 0.25, 0.4003], ["Rb", "2e", 0.2248, 0.25, 0.9536], ["Cd", "2e", 0.543, 0.25, 0.7434], ["As", "2e", 0.6484, 0.25, 0.2935], ["H", "2e", 0.8121, 0.25, 0.8233]], "relaxed_in": "r²SCAN+rVV10", "starting_structure": "a calculated one from the Alexandria database"}, "ground_state": {"method": "r²SCAN+rVV10", "program": "dft", "energy_above_hull_meV_per_atom": 31, "band_gap_eV": 1.7, "magnetic_order": "none"}, "notes_on_the_results": {"notes": ["Spin–orbit coupling doesn't change the gap in r²SCAN on this structure, and so is taken not to change HSE06's."]}, "run_times": {"this_property": ["HSE06 single point with band energies (10 atoms, 45 k-points, bands at 12 k-points): 41 s on 16 vCPUs (Intel Xeon).", "r²SCAN single point, 2 runs (10 atoms): 16 s (36 k-points) and 19 s (120 k-points) on 4 vCPUs (Intel Xeon).", "r²SCAN single point with band energies (10 atoms, 36 k-points, bands at 94 k-points): 8 s on 16 vCPUs (Intel Xeon).", "r²SCAN single point with band energies, 2 runs (10 atoms, 36 k-points): 19 s (bands at 44 k-points) and 24 s (bands at 20 k-points) on 4 vCPUs (Intel Xeon).", "r²SCAN+SOC single point with band energies (10 atoms, 36 k-points, with a search for the band edges over many further k-points): 7 s on 16 vCPUs (AMD EPYC).", "Together these used 20 vCPU-minutes.", "Of these, the runs added for a study of the band edges with spin–orbit coupling (methods run: r²SCAN, r²SCAN+SOC) used 9.2 vCPU-minutes.", "A calculation may also rest on runs that weren't added for it."]}}